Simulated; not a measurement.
{"formula": "SrLaMg4", "space_group": "F-43m", "property": "orbital make-up of the electronic states", "method": {"name": "r²SCAN, with Löwdin's projections of the states", "program": "our DFT code", "known_error": "In our tests on 61 crystals, our DFT code and VASP agreed within 0.05 eV on a centre and 1 point on a share nine times in ten, but another choice of orbitals often changes a share by 10 to 60% of itself, and typically moves a centre by 0.1 eV, or by 0.3 for an early metal's d and 0.7 for a metal's p."}, "notes": ["Our DFT code projects the states on free atoms' orbitals, made orthogonal by Löwdin's method, and our own script averages over energy, so counts and shares are approximate.", "A shell's centre is the mean energy of the middle 80% of its filled states, over all its element's atoms, and its marks are the means around their 10% and 90% points. Its count includes its share of the bonds, so a formally empty shell has one too.", "Energies are from the Fermi level, and states are counted down to −12 eV, or −17 for La 5d. A shell may have gaps between its marks, so its centre is a mean and needn't be a level. Weight in a distant band can pull a mark far out, and the centre too.", "Densities of states are of both spins, and are converged to about 5%, except beside narrow peaks and in dips. Those at the Fermi level are averaged over about 0.1 eV, so beside a steep edge they take in its tail.", "The empty d shell of Sr is projected on for the shares, and not for the counts.", "The d shells of Sr and La are wide enough to take in part of the neighbours' states, so their weight in the filled states and at the Fermi level can be too high.", "The f shell of La is empty in the free atom, so its count is mixed in from other states, and its weight in the filled states and at the Fermi level depends much on the projection."], "caution": "Some of these results are doubtful; see the notes after them.", "values": {"filled_shells": {"La 5d": {"electrons_per_atom": 3.0, "centre_eV": -1.01, "lower_mark_eV": -2.9, "upper_mark_eV": -0.2}, "La 4f": {"electrons_per_atom": 0.1, "centre_eV": -0.56, "lower_mark_eV": -1.9, "upper_mark_eV": -0.1}}, "states_at_the_fermi_level_per_eV_per_atom": 0.6, "mean_states_per_eV_per_atom_in_ranges_from_the_fermi_level": {"−1.5 to 0 eV": 0.62, "−0.3 to 0 eV": 0.92, "0 to 0.3 eV": 0.55, "0 to 1.5 eV": 0.87}, "shares_at_the_fermi_level_percent": {"La 5d": 35, "Sr 4d": 22, "La 4f": 3, "the rest": 40}, "states_at_the_fermi_level_per_eV_per_atom_of_its_element": {"Sr 4d": 0.78, "La 5d": 1.26, "La 4f": 0.11}}, "structure": {"cell": {"a": 8.936}, "sites": [["Sr", "4a", 0, 0, 0], ["La", "4c", 0.25, 0.25, 0.25], ["Mg", "16e", 0.6236, 0.6236, 0.6236]], "relaxed_in": "r²SCAN", "starting_structure": "a calculated one from the Alexandria database"}, "ground_state": {"method": "r²SCAN", "program": "our DFT code", "energy_above_hull_meV_per_atom": 17, "magnetic_order": "none"}, "notes_on_the_results": {"notes": ["Within 1.5 eV of the Fermi level the density of states, per eV and atom and averaged over about 0.1 eV, is highest (2.53) at the upper end of that range. Within 1.5 eV of the Fermi level it is lowest (0.26) at −1.20 eV.", "The rest of the states lies in shells that aren't named, such as most elements' outer s, or in no orbital, as between the atoms. At the Fermi level it is so large that the named shells are a poor description. Most metals' empty p shells aren't projected on, so their neighbours' counts and shares take in part of that weight."]}, "run_times": {"this_property": ["Our DFT code, r²SCAN single point with density of states, 2 runs (6 atoms, 7×7×7 k-mesh, 13×13×13 k-mesh for the density of states): 25 to 32 s each on 4 vCPUs (AMD EPYC).", "Of these, the runs added for the analysis of the shells (methods run: r²SCAN) used 1.7 vCPU-minutes.", "Of these, the runs added for the analysis of the Fermi level (methods run: r²SCAN) used 2.1 vCPU-minutes.", "A calculation may also rest on runs that weren't added for it."]}}